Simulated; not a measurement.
{"material": "amorphous Al₂Ge₂O₇ on 4H-SiC", "family": "amorphous insulators on GaN and silicon carbide", "design": {"channel": "4H-SiC", "host": "Ge", "guest": "Al", "share": 0.5, "nitrogen": 0}, "what": "one cell of amorphous Al₂Ge₂O₇", "formula": "Al22Ge22O77", "method": "Quenched from the melt with the learned potential PET-MAD, which also gave the vibrations, and relaxed with its cell in r²SCAN (our DFT code). The gap with vibrations is from one snapshot, so its difference from the gap at rest is noisy. A gap is at Γ. It passes over one filled level for every 20 anions, and up to as many empty ones that are spread over fewer than ten atoms. The optical permittivity is from r²SCAN in VASP.", "check_against_measurements": {"summary": "Barriers for holes were compared with 18 photoemission values from three groups, mostly of simple oxides on GaN. A change of insulator within one group's values was 0.63 eV off, against 1.03 eV for predicting no change, but among the metal oxides alone it was hardly better than predicting no change. Barriers for electrons failed the same check (1.6 eV off, no better than no change), and oxynitrides, the interface's own dipole and the other properties are unchecked.", "properties": {"barrier for holes": {"bar": "missed, with an error in a change of 0.63 eV, where 0.5 was allowed and predicting no change gives 1.03", "least_change_taken_as_resolved": "0.65 eV"}}, "failed": {"barrier for electrons": "an error in a change of 1.63 eV, against a bar of 0.50 and 1.60 for predicting no change"}}, "known_limit": "Against 12 measured cases on GaN and SiC, ten of this method's conduction edges were within about 0.8 eV, as often high as low. MgO's was about 3 eV too low, and that of an oxide of Al and Ti 1.5 eV too high. So a change in the barrier for electrons between insulators was no better than predicting none.", "caveats": ["By our own rule, a cell is partly crystallised if its cations' strongest Bragg peak is over half a perfect crystal's. Glassy ones have 0.15 to 0.4 of it, and some lie between.", "The hybrid's gaps of these glasses can miss those of real films by about 2 eV either way. Silica's is 9.9 eV against a measured 8.9 (Afanas'ev and Stesmans, 2000), and MgO's barriers on GaN are 2.3 eV for holes and 0.1 for electrons, against a measured 1.2 and 2.8 (Supardan and colleagues, 2019)."], "quench_ps": 13.8, "partly_crystallised": false, "density_g_cm3": 3.354, "optical_permittivity_zz": 2.61, "gap_ev": {"r2scan": 3.287, "hse06": 4.454, "dielectric_dependent_pbe0": 6.596, "dielectric_dependent_pbe0_with_vibrations": 6.387}, "cations": {"Al": {"anions_around": 4.273, "median_bond_angstrom": 1.787}, "Ge": {"anions_around": 4.045, "median_bond_angstrom": 1.751}}, "largest_force_left_ev_angstrom": 0.04, "structure_from_learned_potential": {"lattice_angstrom": [[11.852, 0.0, 0.0], [0.0, 11.852, 0.0], [0.0, 0.0, 11.852]], "sites_fractional": [["O", 0.1209, 0.6383, 0.1442], ["Al", 0.2255, 0.1042, 0.6817], ["Ge", 0.4424, 0.7293, 0.4403], ["Al", 0.2447, 0.6428, 0.3139], ["Ge", 0.2498, 0.3991, 0.3977], ["O", 0.1649, 0.6073, 0.6216], ["O", 0.4264, 0.9326, 0.1598], ["O", 0.9444, 0.6484, 0.7143], ["O", 0.8997, 0.8503, 0.7813], ["Ge", 0.8164, 0.6998, 0.3363], ["O", 0.0463, 0.4, 0.6598], ["Ge", 0.7774, 0.946, 0.2747], ["O", 0.1149, 0.8889, 0.2218], ["O", 0.7509, 0.4517, 0.2311], ["Ge", 0.6279, 0.3315, 0.4938], ["Al", 0.2329, 0.7217, 0.9068], ["O", 0.7081, 0.5828, 0.6824], ["Al", 0.6103, 0.4318, 0.9756], ["O", 0.9226, 0.5136, 0.0926], ["Ge", 0.1221, 0.298, 0.5954], ["O", 0.5335, 0.3742, 0.3881], ["O", 0.4732, 0.6693, 0.8652], ["O", 0.1352, 0.3998, 0.0904], ["O", 0.8874, 0.9808, 0.1877], ["O", 0.928, 0.1813, 0.4479], ["O", 0.0824, 0.1696, 0.0009], ["Ge", 0.651, 0.8943, 0.667], ["O", 0.1699, 0.7538, 0.4251], ["Ge", 0.3653, 0.8043, 0.1324], ["O", 0.1404, 0.3124, 0.4496], ["O", 0.5417, 0.5475, 0.2435], ["O", 0.6145, 0.9474, 0.5403], ["Ge", 0.2086, 0.1139, 0.9453], ["O", 0.2763, 0.5867, 0.9637], ["O", 0.3315, 0.4198, 0.5158], ["O", 0.3618, 0.6071, 0.4152], ["O", 0.9059, 0.7568, 0.0942], ["O", 0.2889, 0.7526, 0.7758], ["Al", 0.4426, 0.5162, 0.5298], ["Ge", 0.2004, 0.7399, 0.5747], ["O", 0.0423, 0.9346, 0.001], ["O", 0.0882, 0.7277, 0.882], ["Ge", 0.3554, 0.0572, 0.4525], ["Al", 0.8477, 0.0068, 0.7847], ["Ge", 0.9803, 0.068, 0.5325], ["O", 0.2525, 0.0316, 0.0536], ["Al", 0.029, 0.5461, 0.6283], ["Al", 0.5816, 0.511, 0.7131], ["Ge", 0.9758, 0.6393, 0.1378], ["O", 0.549, 0.6408, 0.5012], ["O", 0.5661, 0.4253, 0.5903], ["O", 0.7026, 0.9775, 0.7699], ["O", 0.3277, 0.3543, 0.2777], ["Al", 0.202, 0.5297, 0.0824], ["O", 0.7973, 0.9219, 0.982], ["O", 0.7397, 0.7794, 0.6246], ["Ge", 0.8624, 0.2886, 0.3755], ["Al", 0.4103, 0.5269, 0.8942], ["O", 0.3151, 0.7617, 0.2639], ["O", 0.3294, 0.4427, 0.8042], ["O", 0.0365, 0.9674, 0.4463], ["O", 0.7148, 0.0695, 0.3392], ["Al", 0.0088, 0.5135, 0.3685], ["Al", 0.6808, 0.1704, 0.2115], ["O", 0.5664, 0.8848, 0.97], ["Al", 0.8023, 0.705, 0.7459], ["Al", 0.4164, 0.72, 0.7177], ["O", 0.365, 0.2007, 0.4216], ["O", 0.4589, 0.4646, 0.0291], ["O", 0.4508, 0.5802, 0.6707], ["O", 0.1611, 0.5168, 0.3513], ["O", 0.8488, 0.1256, 0.8731], ["O", 0.7286, 0.6955, 0.2195], ["Ge", 0.4421, 0.5646, 0.1395], ["O", 0.6494, 0.9258, 0.1941], ["Ge", 0.446, 0.2743, 0.3208], ["Al", 0.7904, 0.2064, 0.9782], ["O", 0.492, 0.0288, 0.3836], ["O", 0.7704, 0.6188, 0.4429], ["O", 0.3051, 0.5525, 0.1912], ["O", 0.7173, 0.7197, 0.864], ["O", 0.0994, 0.3622, 0.8687], ["Al", 0.6183, 0.0646, 0.4588], ["O", 0.77, 0.3584, 0.4677], ["Al", 0.6704, 0.9629, 0.0412], ["Al", 0.1599, 0.9234, 0.0891], ["O", 0.3305, 0.0499, 0.5965], ["Al", 0.8673, 0.3923, 0.1627], ["O", 0.9691, 0.5394, 0.4999], ["Al", 0.1412, 0.8992, 0.3633], ["O", 0.6933, 0.316, 0.9885], ["O", 0.1056, 0.8323, 0.6463], ["O", 0.8162, 0.8442, 0.3726], ["O", 0.2353, 0.2611, 0.6924], ["Ge", 0.0262, 0.7757, 0.7607], ["O", 0.2547, 0.8109, 0.0313], ["O", 0.5256, 0.8081, 0.356], ["Ge", 0.2407, 0.3352, 0.8294], ["O", 0.5376, 0.817, 0.7345], ["O", 0.6616, 0.5559, 0.0358], ["O", 0.463, 0.7021, 0.0878], ["O", 0.9096, 0.2988, 0.0464], ["Ge", 0.5834, 0.7699, 0.8837], ["O", 0.9491, 0.6365, 0.2926], ["O", 0.298, 0.2319, 0.9178], ["O", 0.3587, 0.7711, 0.5678], ["Al", 0.6881, 0.6555, 0.553], ["O", 0.5393, 0.2046, 0.2328], ["O", 0.097, 0.145, 0.6005], ["Al", 0.5143, 0.9268, 0.2726], ["O", 0.8927, 0.0372, 0.6421], ["O", 0.8034, 0.2495, 0.243], ["O", 0.6127, 0.1915, 0.5258], ["Ge", 0.9169, 0.9007, 0.061], ["O", 0.2692, 0.9702, 0.3807], ["Ge", 0.6767, 0.5632, 0.1797], ["Ge", 0.0554, 0.3127, 0.0032], ["O", 0.1951, 0.0514, 0.8118], ["O", 0.552, 0.4603, 0.8438], ["O", 0.9522, 0.3878, 0.3034], ["O", 0.705, 0.1101, 0.0765]]}, "structure_after_r2scan": {"lattice_angstrom": [[11.815, -0.112, 0.492], [-0.112, 11.73, -0.337], [0.492, -0.337, 12.259]], "sites_fractional": [["O", 0.1131, 0.6429, 0.1238], ["Al", 0.2188, 0.1098, 0.6711], ["Ge", 0.4419, 0.703, 0.4439], ["Al", 0.2369, 0.6533, 0.3075], ["Ge", 0.2638, 0.4495, 0.4177], ["O", 0.1558, 0.6066, 0.5953], ["O", 0.4286, 0.926, 0.1628], ["O", 0.9454, 0.6545, 0.7105], ["O", 0.9004, 0.8569, 0.7714], ["Ge", 0.8099, 0.6965, 0.3324], ["O", 0.0425, 0.4062, 0.6675], ["Ge", 0.772, 0.9415, 0.2717], ["O", 0.1172, 0.9144, 0.2153], ["O", 0.7314, 0.4184, 0.2255], ["Ge", 0.6392, 0.3183, 0.5118], ["Al", 0.2221, 0.7148, 0.909], ["O", 0.7254, 0.5841, 0.6682], ["Al", 0.6066, 0.423, 0.972], ["O", 0.9056, 0.5118, 0.1091], ["Ge", 0.1303, 0.3108, 0.5962], ["O", 0.5396, 0.3861, 0.4338], ["O", 0.4653, 0.6802, 0.8726], ["O", 0.122, 0.3986, 0.0873], ["O", 0.8837, 0.9873, 0.1877], ["O", 0.9499, 0.1818, 0.4392], ["O", 0.079, 0.1684, 0.9905], ["Ge", 0.6446, 0.8994, 0.6627], ["O", 0.1762, 0.7665, 0.4243], ["Ge", 0.3576, 0.8024, 0.1238], ["O", 0.1607, 0.3428, 0.461], ["O", 0.5285, 0.5276, 0.2372], ["O", 0.6052, 0.9401, 0.5412], ["Ge", 0.207, 0.1139, 0.9269], ["O", 0.2712, 0.5829, 0.9606], ["O", 0.3376, 0.4581, 0.5356], ["O", 0.3476, 0.607, 0.3845], ["O", 0.9025, 0.7621, 0.1236], ["O", 0.2834, 0.7382, 0.7805], ["Al", 0.4764, 0.4904, 0.5562], ["Ge", 0.1995, 0.7419, 0.5641], ["O", 0.0456, 0.9289, 0.0029], ["O", 0.0779, 0.7279, 0.8803], ["Ge", 0.3545, 0.0658, 0.4469], ["Al", 0.8491, 0.0106, 0.7702], ["Ge", 0.9895, 0.0726, 0.5243], ["O", 0.2558, 0.0352, 0.0247], ["Al", 0.0203, 0.5442, 0.6221], ["Al", 0.6051, 0.5164, 0.7258], ["Ge", 0.9697, 0.638, 0.143], ["O", 0.55, 0.6211, 0.4942], ["O", 0.5843, 0.4082, 0.6214], ["O", 0.703, 0.9807, 0.7613], ["O", 0.3484, 0.38, 0.306], ["Al", 0.1967, 0.5269, 0.0778], ["O", 0.7974, 0.904, 0.9966], ["O", 0.7354, 0.7822, 0.6188], ["Ge", 0.8784, 0.2796, 0.3739], ["Al", 0.4149, 0.5311, 0.8988], ["O", 0.2817, 0.7752, 0.2464], ["O", 0.3474, 0.4422, 0.8017], ["O", 0.0438, 0.9608, 0.4451], ["O", 0.7134, 0.0677, 0.3425], ["Al", 0.0026, 0.5192, 0.3731], ["Al", 0.6904, 0.1702, 0.2252], ["O", 0.5676, 0.8946, 0.9727], ["Al", 0.8041, 0.7168, 0.7316], ["Al", 0.4166, 0.7155, 0.7261], ["O", 0.3767, 0.2121, 0.4393], ["O", 0.4514, 0.4607, 0.0239], ["O", 0.4828, 0.5843, 0.6807], ["O", 0.1541, 0.5313, 0.3546], ["O", 0.8482, 0.1159, 0.8746], ["O", 0.7218, 0.6711, 0.2284], ["Ge", 0.4361, 0.5565, 0.141], ["O", 0.6461, 0.9171, 0.1987], ["Ge", 0.4554, 0.2959, 0.3461], ["Al", 0.7839, 0.2016, 0.9781], ["O", 0.4925, 0.0197, 0.384], ["O", 0.7729, 0.6161, 0.439], ["O", 0.2914, 0.5517, 0.1831], ["O", 0.7069, 0.72, 0.8463], ["O", 0.1039, 0.3671, 0.8695], ["Al", 0.6114, 0.0531, 0.4593], ["O", 0.7787, 0.3452, 0.4696], ["Al", 0.6705, 0.9595, 0.0523], ["Al", 0.1626, 0.933, 0.082], ["O", 0.3232, 0.0448, 0.5844], ["Al", 0.8686, 0.3817, 0.173], ["O", 0.9563, 0.5238, 0.5046], ["Al", 0.1533, 0.9049, 0.3476], ["O", 0.6803, 0.3007, 0.9687], ["O", 0.1176, 0.8357, 0.6552], ["O", 0.8015, 0.8438, 0.3658], ["O", 0.2367, 0.2685, 0.6865], ["Ge", 0.0291, 0.7779, 0.7638], ["O", 0.2571, 0.8126, 0.0245], ["O", 0.5059, 0.7923, 0.3539], ["Ge", 0.2472, 0.3392, 0.8227], ["O", 0.5308, 0.8246, 0.7393], ["O", 0.6642, 0.5398, 0.0423], ["O", 0.4601, 0.6954, 0.0954], ["O", 0.9007, 0.2966, 0.0436], ["Ge", 0.5781, 0.7817, 0.8788], ["O", 0.951, 0.6396, 0.2968], ["O", 0.2985, 0.2332, 0.8988], ["O", 0.3582, 0.7507, 0.5694], ["Al", 0.6879, 0.652, 0.5512], ["O", 0.5568, 0.224, 0.262], ["O", 0.1032, 0.1548, 0.589], ["Al", 0.5036, 0.9096, 0.2746], ["O", 0.8957, 0.0474, 0.6341], ["O", 0.8234, 0.2358, 0.248], ["O", 0.6076, 0.1798, 0.5339], ["Ge", 0.9169, 0.8972, 0.0657], ["O", 0.2716, 0.9927, 0.3623], ["Ge", 0.6725, 0.5375, 0.1806], ["Ge", 0.0498, 0.3115, 0.996], ["O", 0.1845, 0.0559, 0.7958], ["O", 0.5643, 0.4735, 0.8513], ["O", 0.9517, 0.3924, 0.302], ["O", 0.705, 0.1104, 0.0877]]}, "run_times": ["r²SCAN and HSE06 on the channel's crystal in our DFT code (8 atoms): 8 s on 16 vCPUs (Intel Xeon).", "melt, quench and vibrations of the glass with PET-MAD, 6 runs (121 atoms): 3,716 to 3,879 s each on 4 vCPUs (AMD EPYC).", "r²SCAN relaxation of the glass in our DFT code, 6 runs (121 atoms): 170 to 587 s each on 16 vCPUs (AMD EPYC, Intel Xeon).", "levels of the glass in our DFT code, once with HSE06 and twice with dielectric-dependent PBE0, 6 runs (121 atoms): 421 to 585 s each on 16 vCPUs (AMD EPYC, Intel Xeon).", "melt and quench of the insulator on the channel with PET-MAD, 10 runs (290 atoms): 1,272 to 2,353 s each on 16 vCPUs (AMD EPYC).", "r²SCAN relaxation of the stack in our DFT code, 10 runs (386 atoms): 254 to 558 s each on 16 vCPUs (AMD EPYC, Intel Xeon)."]}